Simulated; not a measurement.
{"formula": "C16H12CoN6S2", "space_group": "C2/c", "property": "Bader charges", "method": {"name": "r²SCAN+rVV10, with Bader's analysis of the density", "program": "our DFT code", "known_error": "In our tests on over 100 crystals, our DFT code's and VASP's mean charges of an element differed by 0.01 e in the median, and by about 0.3 e at most, in perchlorates, where our DFT code's match a calculation with all the electrons."}, "notes": ["Sites are numbered by element in the order of the structure's list, and are given only where an element's atoms differ by 0.05 e or more.", "A Bader charge is not an oxidation state: in a salt it's usually smaller, and in an alloy it also counts how the atoms share the space.", "Our own script averages the atoms' charges, and gives any maximum of the density on a bond between two like atoms of a non-metal or metalloid to those atoms.", "The remaining notes are on the crystal's structure and ground state.", "Without a U, the gap in r²SCAN+rVV10 of a compound with moments on an open d shell can be several times too narrow.", "r²SCAN+rVV10 can choose the wrong magnetic order, or give one to a crystal that really has none."], "caution": "The crystal's structure or ground state is in some doubt; see the notes after the results.", "values": {"mean_charges_e": {"Co": 1.42, "C": 0.24, "N": -1.33, "H": 0.2, "S": 0.15}, "charges_of_unlike_sites_e": {"C1": 0.54, "C2": 0.94, "C3": 0.42, "C4": 0.12, "C5": -0.01, "C6": -0.01, "C7": 0.0, "C8": -0.03, "N1": -1.44, "N2": -1.35, "N3": -1.2, "H1": 0.43, "H2": 0.44, "H3": 0.08, "H4": 0.07, "H5": 0.08, "H6": 0.08}, "mean_basin_volumes_Å3": {"Co": 9.2, "C": 10.4, "N": 16.8, "H": 5.5, "S": 30.5}}, "structure": {"cell": {"a": 21.742, "b": 7.47, "c": 11.004, "beta": 113.24}, "sites": [["Co", "4a", 0, 0, 0], ["C", "8f", 0.0662, 0.2974, 0.2216], ["C", "8f", 0.106, 0.0903, 0.8684], ["C", "8f", 0.1379, 0.1765, 0.6864], ["C", "8f", 0.1558, 0.1179, 0.8178], ["C", "8f", 0.188, 0.1931, 0.6387], ["C", "8f", 0.2232, 0.0871, 0.8998], ["C", "8f", 0.2276, 0.3877, 0.1484], ["C", "8f", 0.2456, 0.3368, 0.2795], ["N", "8f", 0.0468, 0.1869, 0.1391], ["N", "8f", 0.0656, 0.064, 0.9101], ["N", "8f", 0.071, 0.2163, 0.605], ["H", "8f", 0.0482, 0.2867, 0.655], ["H", "8f", 0.0684, 0.2902, 0.5249], ["H", "8f", 0.1743, 0.2381, 0.5376], ["H", "8f", 0.1755, 0.4086, 0.0849], ["H", "8f", 0.207, 0.319, 0.3176], ["H", "8f", 0.2359, 0.0459, 1.0012], ["S", "8f", 0.0934, 0.4491, 0.3362]], "relaxed_in": "r²SCAN+rVV10", "starting_structure": "a measured one from the Crystallography Open Database"}, "ground_state": {"method": "r²SCAN+rVV10", "program": "our DFT code", "energy_above_hull_meV_per_atom": 237, "magnetic_order": "ferromagnetic", "kind_of_order_is_decided_in_this_method": false}, "notes_on_the_results": {"notes": ["The remaining notes are on the crystal's structure and ground state.", "The magnetic order is undecided, since the lowest states are too close to rank with confidence."]}, "run_times": {"this_property": ["Our DFT code, r²SCAN+rVV10 single point with Bader charges (74 atoms, 64 k-points, spin-polarised): 4.0 min on 16 vCPUs (AMD EPYC)."]}}